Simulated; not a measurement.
{"formula": "Ba4Ir3O10", "space_group": "P2_1/c", "property": "vacancy", "of": {"defect": "Ir vacancy", "site": ["Ir", "2a", 0, 0, 0], "charge": 0}, "method": {"name": "r²SCAN supercell, relaxed in a fixed cell", "program": "dft", "known_error": "In 25 pure metals the vacancy's energy was 0.3 eV from the measured one on average and up to 1.1 eV off; no alloy or metallic compound was checked, and of magnetic compounds only two oxides, whose O vacancies were 0.3 and 0.9 eV too high."}, "notes": ["It is in a ferromagnetic supercell of 102 atoms that repeats every 10.9 Å.", "In the compound the chemical potential of Ir is at most its element's, and wherever it is lower, the vacancy costs less by as much.", "An element's sites are numbered in the order in which the structure lists them.", "The values leave out spin–orbit coupling.", "The remaining notes are on the crystal's structure and ground state.", "Without a U, r²SCAN can turn an insulating oxide or halide with moments into a metal.", "r²SCAN can give a metal moments that are too large, or that the real one lacks, and can choose the wrong order."], "caution": "The crystal's structure or ground state is in some doubt; see the notes after the results.", "structure": {"cell": {"a": 7.273, "b": 13.118, "c": 5.786, "beta": 112.56}, "sites": [["Ba", "4e", 0.0834, 0.1373, 0.5355], ["Ba", "4e", 0.4843, 0.1104, 0.2381], ["Ir", "2a", 0, 0, 0], ["Ir", "4e", 0.2411, 0.6499, 0.6332], ["O", "4e", 0.0743, 0.151, 0.0224], ["O", "4e", 0.2224, 0.5256, 0.8393], ["O", "4e", 0.2114, 0.5416, 0.3661], ["O", "4e", 0.2364, 0.7272, 0.9319], ["O", "4e", 0.4697, 0.1493, 0.7297]], "relaxed_in": "r²SCAN", "starting_structure": "a measured one from the Crystallography Open Database"}, "values": {"formation_energy_with_its_atom_put_in_its_element_eV": 0.62, "the_same_with_no_atom_moved_eV": 3.41, "element_as": "fcc Ir (space group Fm-3m)", "change_of_net_moment_muB": 5.1}, "ground_state": {"method": "r²SCAN", "program": "dft", "energy_above_hull_meV_per_atom": 0, "magnetic_order": "ferromagnetic", "kind_of_order_is_decided_in_this_method": false}, "notes_on_the_results": {"notes": ["Of the sites that DFT relaxed, the cheapest is Ir1.", "Relaxing moves the nearest atoms: 6 O by 0.09 Å outwards on average.", "A learned potential (PET-OMat) gave DFT its first guess, and found no other low minimum by pushing the atoms around this vacancy. A further site was relaxed only with that potential, which puts Ir2 higher, though it can misrank them.", "The remaining notes are on the crystal's structure and ground state.", "The magnetic order is undecided, since the lowest states are too close to rank with confidence.", "Spin–orbit coupling takes the ground state's density of states at the Fermi level from 0.24 to 0.36 per eV per atom.", "Spin–orbit coupling takes the ground state's largest spin moment from 0.21 to 0.08 μB."]}, "run_times": {"this_property": ["The learned potential PET-OMat, relaxations of a supercell with a vacancy (101 atoms, 2 defect positions): 1.8 min on 16 vCPUs (Intel Xeon).", "r²SCAN relaxation in a fixed cell, 2 runs (12 k-points, spin-polarised): 2.8 min (102 atoms, 7 steps) and 2.9 min (101 atoms, 6 steps) on 16 vCPUs (AMD EPYC).", "r²SCAN single point, 3 runs (spin-polarised): from 37 s (34 atoms, 36 k-points) to 1.8 min (34 atoms, 324 k-points) on 16 vCPUs (AMD EPYC), summing to 3.7 min.", "r²SCAN single point (101 atoms, 108 k-points, spin-polarised): 4.7 min on 32 vCPUs (AMD EPYC).", "Together these used 5.5 vCPU-hours.", "Its runs, timed or not, include those on the perfect crystal, but not any shared ones behind its element's energy."]}}